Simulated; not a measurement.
{"series": "MoSe₂ in rhombohedral (ABC) stacking", "what_changes": "the number of layers", "about": "These values are gathered from the members' own records, and the series may have further members that aren't given here. A pair of members is compared in the methods that have both. The methods disagree on it if two put it in opposite orders, each by more than any stated margin, and it's otherwise too close to tell if one is within that margin. Signs are counted likewise. A percentage is null where the mean size is within the margin. Agreement between methods doesn't show that they're right.", "quantities": [{"quantity": "the potential's step, in mV", "methods_and_checks": ["Plane-wave PAW DFT in VASP, for free-standing layers with static nuclei, each in its method's own structure. Any values in HSE06 or the RPA are instead single points on the r²SCAN+rVV10 structures. Each layer's type of structure is assumed, and it may never have been made in that form. A stacking's letters are its planes' sites from the bottom, with capitals for the anions and a space between layers. A step is the electrostatic potential in the vacuum above less that below. r²SCAN+rVV10's steps are 10% off measured ones in bilayers and 20% in thicker stacks, for BN and dichalcogenides. It puts MoS₂'s above those of WS₂, MoSe₂ and WSe₂, where the one study of all four puts it lowest. Binding energies and gaps weren't checked against measurements. "], "members": [{"member": "3 layers, as AbA BcB CaC", "r²SCAN+rVV10": -98.4, "LDA": -138.9, "HSE06-D3(BJ)": -94.5}, {"member": "4 layers, as AbA BcB CaC AbA", "r²SCAN+rVV10": -148.1, "LDA": -208.0, "HSE06-D3(BJ)": -143.1}, {"member": "5 layers, as AbA BcB CaC AbA BcB", "r²SCAN+rVV10": -197.7, "LDA": -276.2, "HSE06-D3(BJ)": -190.9}, {"member": "6 layers, as AbA BcB CaC AbA BcB CaC", "r²SCAN+rVV10": -249.6, "LDA": -346.9, "HSE06-D3(BJ)": -241.3}, {"member": "7 layers, as AbA BcB CaC AbA BcB CaC AbA", "r²SCAN+rVV10": -298.7, "LDA": -416.2, "HSE06-D3(BJ)": -288.5}, {"member": "8 layers, as AbA BcB CaC AbA BcB CaC AbA BcB", "r²SCAN+rVV10": -347.4, "LDA": -483.7, "HSE06-D3(BJ)": -335.6}], "agreement": {"margin": 2.0, "all methods": {"on_each_member's_sign": {"disagree": 0}, "on_each_pair's_order": {"agree": 15, "disagree": 0}}, "LDA against r²SCAN+rVV10": {"on_each_member's_sign": {"disagree": 0}, "on_each_pair's_order": {"agree": 15, "disagree": 0}, "mean_difference": -88.3, "mean_absolute_difference_as_percent_of_the_mean_size": 39.6, "mean_absolute_difference_in_changes_between_members_as_percent_of_their_mean_size": 38.3}, "HSE06-D3(BJ) against r²SCAN+rVV10": {"on_each_member's_sign": {"disagree": 0}, "on_each_pair's_order": {"agree": 15, "disagree": 0}, "mean_difference": 7.67, "mean_absolute_difference_as_percent_of_the_mean_size": 3.4, "mean_absolute_difference_in_changes_between_members_as_percent_of_their_mean_size": 3.2}}}, {"quantity": "the binding energy per interface, in meV/Å²"}, {"quantity": "the gap, in eV", "methods_and_checks": ["Plane-wave PAW DFT in VASP, for free-standing layers with static nuclei, each in its method's own structure. Any values in HSE06 or the RPA are instead single points on the r²SCAN+rVV10 structures. Each layer's type of structure is assumed, and it may never have been made in that form. A stacking's letters are its planes' sites from the bottom, with capitals for the anions and a space between layers. A step is the electrostatic potential in the vacuum above less that below. r²SCAN+rVV10's steps are 10% off measured ones in bilayers and 20% in thicker stacks, for BN and dichalcogenides. It puts MoS₂'s above those of WS₂, MoSe₂ and WSe₂, where the one study of all four puts it lowest. Binding energies and gaps weren't checked against measurements. "], "members": [{"member": "3 layers, as AbA BcB CaC", "r²SCAN+rVV10": 1.199, "LDA": 0.924, "HSE06": 1.622}, {"member": "4 layers, as AbA BcB CaC AbA", "r²SCAN+rVV10": 1.117, "LDA": 0.828, "HSE06": 1.537}, {"member": "5 layers, as AbA BcB CaC AbA BcB", "r²SCAN+rVV10": 1.058, "LDA": 0.754, "HSE06": 1.478}, {"member": "6 layers, as AbA BcB CaC AbA BcB CaC", "r²SCAN+rVV10": 1.003, "LDA": 0.681, "HSE06": 1.423}, {"member": "7 layers, as AbA BcB CaC AbA BcB CaC AbA", "r²SCAN+rVV10": 0.954, "LDA": 0.613, "HSE06": 1.377}, {"member": "8 layers, as AbA BcB CaC AbA BcB CaC AbA BcB", "r²SCAN+rVV10": 0.908, "LDA": 0.546, "HSE06": 1.332}], "agreement": {"margin": 0.01, "all methods": {"on_each_member's_sign": {"disagree": 0}, "on_each_pair's_order": {"agree": 15, "disagree": 0}}, "LDA against r²SCAN+rVV10": {"on_each_member's_sign": {"disagree": 0}, "on_each_pair's_order": {"agree": 15, "disagree": 0}, "mean_difference": -0.315, "mean_absolute_difference_as_percent_of_the_mean_size": 30.3, "mean_absolute_difference_in_changes_between_members_as_percent_of_their_mean_size": 30.5}, "HSE06 against r²SCAN+rVV10": {"on_each_member's_sign": {"disagree": 0}, "on_each_pair's_order": {"agree": 15, "disagree": 0}, "mean_difference": 0.422, "mean_absolute_difference_as_percent_of_the_mean_size": 40.6, "mean_absolute_difference_in_changes_between_members_as_percent_of_their_mean_size": 1.6}}}]}